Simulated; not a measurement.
{"title": "GeH₂ leaving (*Ge)(*GeH)₂GeH, with its neighbour's H, on Ge(110), with one H on each top Ge atom", "sort": "elimination of a divalent product", "process": "chemical etching, by neutral molecules or atoms in a vacuum, with no ions, light or solvent", "equation": "(*Ge)(*GeH)₂GeH → the surface without it + GeH₂(g)", "notation": "A star marks an atom that is bound to the rest of the solid, a dot a dangling bond, and (g) one molecule or atom in the gas.", "surface": "Ge(110), with one H on each top Ge atom.", "series": [{"series": "A surface atom takes its neighbour's end group and leaves with two (the atom's end groups: H; the atom's bonds to the solid: 3; the group that moves: H)", "what_changes": "the surface and its site", "here": "Ge(110), with one H on each top Ge atom; site 1; (*Ge)(*GeH)₂GeH"}], "method": {"slab": "The slab was cut from the bulk crystal, with 5 atomic layers and an H-capped back. The lowest layer and its H are held. For this record DFT relaxed all but the 24 held atoms of the slab's 84 (Ge₆₀H₂₄), in a periodic cell of 12.00 by 11.31 Å at 90° (1.36 nm²) that is 25 Å high. The cell's sides and the held atoms' places were set beforehand, with our DFT code, another plane-wave PAW code.", "dft": "Plane-wave PAW DFT in VASP 6.6.1, with a cutoff of 500 eV, a 2×2 mesh of k-points shifted from Γ by 0.5 and 0.5 of a step, Gaussian smearing of 0.01 eV and a dipole correction. Each gas is one molecule in a box, at the same cutoff. The PAW datasets are VASP's Ge_GW, Ge_d and H_GW, whose projectors are applied in real space on slabs. Of an element's two, the one with the d shell as valence is for its atoms in the bonds that the search named, those that leave, those bound to N, O or F before the step, and a gas's. Structures were converged on r²SCAN+rVV10's own forces, to 0.045 eV/Å unless a doubt says otherwise, by our optimiser, in which a learned potential only chooses the next point. Each energy is then a single point from a fresh start, with its total moment held at a whole number. Where a closed shell on a slab had orbitals that polarise easily, or a narrow gap, a start with opposed moments was tried too, and a triplet if that won, if the gap was narrow or, in r²SCAN+rVV10, if one atom had filled and empty levels close together. A molecule with a small gap was tried at other total moments. Other methods began from r²SCAN+rVV10's moments, and on a slab kept an open shell's total. The lowest state is given, and that search can miss a lower one. The values in HSE06-D3(BJ), rev-vdW-DF2 and RPBE are such single points on r²SCAN+rVV10's structures, and not those methods' own minima or saddles. RPBE has no dispersion term, so can put a state that dispersion binds, as it does a large adsorbed molecule, far too high. Short launches in RPBE start each run, seed its spins, and print the charges of r²SCAN+rVV10's orbitals, which they then hold still. Their energies and forces, of which VASP can warn, aren't used. HSE06's exact exchange is on VASP's coarser grid (PRECFOCK = Fast), which by an estimate puts about 1% of such cases off by 0.02 to 0.05 eV, or over 10% of a small value.", "search": "Paths were searched with the potential PET-MAD (PET-MAD-S 1.6, learned from r²SCAN without spin), with D3(BJ) added. From 6 choices of reacting atoms it relaxed 97 poses with the bonds half made, tried to climb from 13 of them to saddles, and drove the bonds from 10 other starts, and found 4 paths, repeats included. The choices were of these sorts: directly; with the two other neighbours drawn together; with the giver drawn towards the vacancy. 4 of the lowest paths were then tried in DFT. The record gives the lowest, preferring those without side reactions. Each saddle has a negative curvature in DFT, and was followed down on both sides. A lower path, or another reaction altogether, may exist. Beside those counts, a second search from 28 new starts, with another learned potential, offered DFT two further paths. The path that is given came from it. The lowest product was also sought by a second search, from new starts.", "zero_point_terms": "They are harmonic, from the vibrations of 16 atoms at and around the reacting bonds, with all the others held. DFT's are from central differences of 0.03 Å, which soften the turning of an X–H, so that a free H₂'s or HF's reads up to about 200i cm⁻¹. "}, "known_errors": ["Against seven measured activation energies of eliminations from silanes, halodisilanes and germanes in the gas, r²SCAN+rVV10 with zero-point terms was off by 0.18 eV on average (8%), and missed our mark on the changes between like reactions (0.28 eV off, or about 100% of their mean size). On those molecules ωB97M-V (7%) and CCSD(T) (5%) met our marks. Taking SiF₂, SiCl₂, GeCl₂ or GeBr₂ out of a whole dimer on a perfect (100) terrace needed about twice the energy that their measured desorption temperatures imply (2.1 eV or 93% more, for an assumed prefactor of 10¹⁴ per second), which missed our mark, so a real face probably loses them by another route. These checks, and any counts of repeated searches, are from calculations in our DFT code, another code. The quickest 26 of 28 steps that were searched afresh in both codes had the same sort of outcome, though in one a search found only a part of the path. Their r²SCAN+rVV10 barriers and other energies differed by a mean 0.018 eV (under 2%), and by at most 0.05 eV but for two reaction energies (0.13 and 0.28 eV), whose searches probably found different products. The other 2 weren't compared.", "In a random 44 steps with a whole barrier, a harder search from another seed moved that by a mean 0.04 eV (3%), and lowered no highest saddle by over 0.05 eV, but in two it found only a barrier 0.3 or 0.5 eV (5 or 48%) higher. Of eight with a partial or stray path, it lowered one by 1.05 eV (75% of those barriers' mean). Of 11 with no barrier, it gave a saddle in one. ", "Energies are electronic ones, extrapolated to no smearing, with no zero-point, thermal or entropy terms and no spin–orbit coupling. They hold for this slab and coverage, and the slab's size wasn't varied for this case."], "doubts": ["This takes an atom from a perfect terrace, and leaves its neighbour stranded beside the vacancy. On a real face that neighbour can move away, and atoms at steps and defects can leave first, which weren't calculated."], "reacting_bonds": {"mechanism_searched": "The reacting Ge atom takes H from a neighbour to which it's bonded, and parts from all three of its neighbours.", "site_and_mechanism": "with the giver drawn towards the vacancy", "bonds_to_form": ["Ge49–H79"], "bonds_to_break": ["Ge55–H79", "Ge49–Ge45", "Ge49–Ge55", "Ge49–Ge57"], "pairs_that_the_search_drew_together": ["Ge55–Ge45", "Ge55–Ge57"]}, "outcome": "One saddle was found on the path. After that the new bonds are made, but what leaves had to be dragged off, and fell back when it was let go, so the path's end is no minimum. The path's end lies 1.86 eV above the saddle, so the whole step needs more than its barrier. The step's largest rise is from the surface before the step to the products apart.", "values": [{"quantity": "barrier, for a part of the step", "definition": "The energy of the saddle less that of the surface before the step.", "eV": {"r²SCAN+rVV10": 2.63, "HSE06-D3(BJ)": 2.66, "rev-vdW-DF2": 2.28, "RPBE": 2.31}, "agreement": "The slab's 3 methods with dispersion span 0.38 eV, or 14% of r²SCAN+rVV10's value.", "zero_point_term_to_add_eV": {"r²SCAN+rVV10": -0.08}}, {"quantity": "largest rise", "definition": "Each method's own largest rise from one state to a later one, between the reactants and the products, among the states that it calculated. In r²SCAN+rVV10 it's from the surface before the step to the products apart.", "eV": {"r²SCAN+rVV10": 4.84, "HSE06-D3(BJ)": 5.03, "rev-vdW-DF2": 3.9, "RPBE": 3.23}, "agreement": "The slab's 3 methods with dispersion span 1.13 eV, or 23% of r²SCAN+rVV10's value.", "zero_point_term_to_add_eV": {"r²SCAN+rVV10": -0.19}}, {"quantity": "reaction energy", "definition": "The energy of the products apart less that of the surface before the step. It's negative where the step releases energy. The surface after is the lowest of 3 relaxed forms.", "eV": {"r²SCAN+rVV10": 4.84, "HSE06-D3(BJ)": 5.03, "rev-vdW-DF2": 3.9, "RPBE": 3.23}, "agreement": "The slab's 3 methods with dispersion agree on the sign, and span 1.13 eV, or 23% of r²SCAN+rVV10's value. RPBE, without dispersion, has the same sign as r²SCAN+rVV10.", "zero_point_term_to_add_eV": {"r²SCAN+rVV10": -0.19}}], "notes": ["Where two minima follow each other on the path, the saddle between them wasn't located. They can differ in conformation or in bonding.", "A separate search over sites and conformers found no product of this equation alone that lies more than 0.05 eV below this path's.", "No rate is given, since the barrier or the vibrations that were calculated don't support one."], "states": {"about": "All of these are r²SCAN+rVV10's, unless a key names another method. An atom's number is its place in the cell, and a bonded neighbour is any atom within about 1.3 times the sum of the covalent radii, which at a saddle can be a mere contact. Energies count from the surface before the step, with any arriving gas far away. An imaginary wavenumber is from DFT's curvature along a direction that the optimiser's model gave, so its size is roughly a lower limit. Stiff vibrations are the harmonic ones above 1300 cm⁻¹, of the atoms around the reacting bonds alone. A slab's gap and edges are those of the whole thin slab at its k-points, surface states and underside included, so they aren't the material's own. Those points omit Γ, so they can overstate even the slab's gap, and serve only to compare states. Where a molecule has no bound empty level, its LUMO is a state of its box. The dipole is the whole cell's, and is positive where its positive end is on top. Bader's charges are left out where their basins were doubtful, and on a slab with covalent bonds between like atoms, where their signs can mislead. Hirshfeld's are on another scale, and are usually several times smaller. ", "in_order": [{"state": "the surface before the step", "is": "a minimum", "energy_eV": 0.0, "lengths_Å": {"Ge49–H79": 3.28, "Ge55–H79": 1.54, "Ge49–Ge45": 2.43, "Ge49–Ge55": 2.43, "Ge49–Ge57": 2.43, "Ge55–Ge45": 3.97, "Ge55–Ge57": 3.99}, "stiff_vibrations_per_cm": [2038, 2039, 2043, 2062, 2066], "bonded_neighbours_Å": {"Ge45": "Ge49 2.43, Ge28 2.44, Ge39 2.45, Ge37 2.45", "Ge49": "H73 1.54, Ge55 2.43, Ge57 2.43, Ge45 2.43", "Ge55": "H79 1.54, Ge49 2.43, Ge53 2.43, Ge38 2.44", "Ge57": "H81 1.54, Ge49 2.43, Ge51 2.43, Ge40 2.44", "H79": "Ge55 1.54"}, "hirshfeld_charges_e": {"Ge45": 0.0, "Ge49": 0.06, "Ge55": 0.06, "Ge57": 0.06, "H79": -0.06}, "gap_eV": {"r²SCAN+rVV10": 2.13, "HSE06-D3(BJ)": 2.47}, "band_edges_from_the_vacuum_eV": {"r²SCAN+rVV10": {"highest_filled": -4.97, "lowest_empty": -2.84}, "HSE06-D3(BJ)": {"highest_filled": -5.13, "lowest_empty": -2.66}}, "dipole_e_Å": 0.0}, {"state": "the path's start", "is": "a minimum", "energy_eV": 0.0, "lengths_Å": {"Ge49–H79": 3.29, "Ge55–H79": 1.54, "Ge49–Ge45": 2.43, "Ge49–Ge55": 2.43, "Ge49–Ge57": 2.43, "Ge55–Ge45": 3.98, "Ge55–Ge57": 3.98}}, {"state": "the saddle", "is": "a saddle", "energy_eV": 2.63, "lengths_Å": {"Ge49–H79": 1.69, "Ge55–H79": 2.37, "Ge49–Ge45": 2.88, "Ge49–Ge55": 2.35, "Ge49–Ge57": 2.43, "Ge55–Ge45": 3.59, "Ge55–Ge57": 4.2}, "angles_deg": {"Ge55–H79–Ge49": 68, "Ge45–Ge49–H79": 156, "Ge55–Ge49–H79": 70, "Ge57–Ge49–H79": 99}, "imaginary_wavenumber_per_cm": 554, "stiff_vibrations_per_cm": [1425, 2031, 2064, 2075, 2084], "bonded_neighbours_Å": {"Ge45": "Ge39 2.46, Ge28 2.48, Ge37 2.49, Ge49 2.88", "Ge49": "H73 1.53, H79 1.69, Ge55 2.35, Ge57 2.43, Ge45 2.88", "Ge55": "Ge49 2.35, Ge38 2.41, Ge53 2.41", "Ge57": "H81 1.55, Ge49 2.43, Ge51 2.43, Ge40 2.44", "H79": "Ge49 1.69"}, "hirshfeld_charges_e": {"Ge45": -0.05, "Ge49": 0.1, "Ge55": 0.13, "Ge57": 0.07, "H79": -0.1}, "gap_eV": {"r²SCAN+rVV10": 0.73, "HSE06-D3(BJ)": 1.09}, "dipole_e_Å": 0.03}, {"state": "intermediate 1", "is": "a minimum", "energy_eV": 1.05, "lengths_Å": {"Ge49–H79": 1.53, "Ge55–H79": 3.36, "Ge49–Ge45": 3.87, "Ge49–Ge55": 2.42, "Ge49–Ge57": 2.45, "Ge55–Ge45": 2.63, "Ge55–Ge57": 3.93}}, {"state": "the path's end", "is": "no minimum, but the point to which the atoms were dragged", "energy_eV": 4.49, "lengths_Å": {"Ge49–H79": 1.59, "Ge55–H79": 4.77, "Ge49–Ge45": 5.44, "Ge49–Ge55": 3.85, "Ge49–Ge57": 3.99, "Ge55–Ge45": 2.58, "Ge55–Ge57": 2.84}}, {"state": "the surface after the step", "is": "a minimum", "lengths_Å": {"Ge55–Ge45": 2.57, "Ge55–Ge57": 2.8}, "stiff_vibrations_per_cm": [1998, 2026, 2045], "bonded_neighbours_Å": {"Ge45": "Ge28 2.44, Ge37 2.44, Ge39 2.53, Ge55 2.57", "Ge55": "Ge45 2.57, Ge38 2.57, Ge53 2.80, Ge57 2.80", "Ge57": "H81 1.55, Ge40 2.46, Ge51 2.59, Ge55 2.80"}, "hirshfeld_charges_e": {"Ge45": -0.01, "Ge55": 0.04, "Ge57": 0.07}, "gap_eV": {"r²SCAN+rVV10": 0.67, "HSE06-D3(BJ)": 0.95}, "band_edges_from_the_vacuum_eV": {"r²SCAN+rVV10": {"highest_filled": -5.05, "lowest_empty": -4.39}, "HSE06-D3(BJ)": {"highest_filled": -5.2, "lowest_empty": -4.24}}, "dipole_e_Å": -0.05}, {"state": "the leaving gas", "is": "a molecule of GeH₂", "lengths_Å": {"Ge49–H79": 1.59}, "stiff_vibrations_per_cm": [1905, 1920], "bonded_neighbours_Å": {"Ge49": "H79 1.59, H73 1.59", "H79": "Ge49 1.59"}, "hirshfeld_charges_e": {"Ge49": 0.23, "H79": -0.12}, "homo_lumo_gap_eV": {"r²SCAN+rVV10": 2.44, "HSE06-D3(BJ)": 3.15}}]}, "structures": {"about": "Positions in Å of the reacting groups and the atoms that hold them, with the vacuum along +z. The minima and saddles are r²SCAN+rVV10's. The slab is periodic in its plane, so two bonded atoms may be printed a cell apart.", "the path's start": "Ge28 6.00 1.42 11.23; Ge37 3.99 -1.41 13.23; Ge38 4.00 4.25 13.24; Ge39 8.00 -1.41 13.24; Ge40 8.00 4.24 13.24; Ge45 5.99 0.00 13.22; Ge49 6.00 1.42 15.20; Ge51 10.00 1.43 15.21; Ge53 2.01 1.44 15.21; Ge55 4.01 2.82 15.21; Ge57 7.99 2.80 15.21; H73 5.99 0.51 16.44; H79 4.02 3.72 16.47; H81 7.98 3.70 16.46", "the saddle": "Ge28 6.01 1.34 11.33; Ge37 4.12 -1.35 13.26; Ge38 3.97 4.35 13.15; Ge39 7.95 -1.44 13.19; Ge40 7.99 4.24 13.21; Ge45 6.09 0.14 13.51; Ge49 5.93 1.91 15.77; Ge51 9.92 1.39 15.18; Ge53 1.87 1.40 15.21; Ge55 3.90 2.64 14.84; Ge57 8.06 2.95 15.27; H73 5.87 0.75 16.77; H79 5.26 3.13 16.72; H81 8.34 3.95 16.41", "the surface after the step": "Ge28 5.99 1.41 11.15; Ge37 3.97 -1.44 13.17; Ge38 4.20 4.07 13.25; Ge39 7.88 -1.26 13.32; Ge40 7.99 4.23 13.24; Ge45 5.80 0.17 13.25; Ge51 9.88 1.49 15.26; Ge53 2.34 1.41 15.24; Ge55 5.00 2.12 14.72; Ge57 7.66 2.83 15.24; H81 7.77 3.80 16.44"}, "run_times": ["search for the step's paths with the learned potential PET-MAD and D3(BJ) (84 atoms): 2,968 s on 16 vCPUs (AMD EPYC).", "starts for a second search with the learned potential PET-MAD and D3(BJ) (84 atoms): 293 s on 8 vCPUs (AMD EPYC).", "searches for saddles and their ends with a learned potential, and not DFT (84 atoms): 143 s on one shared H100.", "single points on a second search's paths with the learned potential PET-MAD and D3(BJ) (84 atoms): 147 s on 4 vCPUs (AMD EPYC).", "r²SCAN+rVV10 relaxation in VASP, with the learned potential PET-MAD choosing the steps, 8 runs (81 to 84 atoms): 280 to 3,397 s each on 32 vCPUs (AMD EPYC, Intel Xeon).", "r²SCAN+rVV10 single point in VASP, after a rough start in RPBE, 14 runs (81 to 84 atoms): 303 to 2,539 s each on 32 vCPUs (AMD EPYC, Intel Xeon).", "r²SCAN+rVV10 search for saddles and their ends in VASP, with the learned potential PET-MAD choosing the steps (84 atoms): 44,302 s on 32 vCPUs (AMD EPYC).", "search for the lowest product with the learned potential PET-MAD and D3(BJ) (84 atoms): 157 s on 16 vCPUs (Intel Xeon).", "first guesses at the step's saddles with the learned potential PET-MAD and D3(BJ) (84 atoms): 288 s on 16 vCPUs (Intel Xeon).", "relaxations with a learned potential, and not DFT (81 atoms): 3 s on one shared H100.", "checks of the proposed structures with the learned potential PET-MAD and D3(BJ) (84 atoms): 34 s on 8 vCPUs (AMD EPYC).", "r²SCAN+rVV10 relaxation of a molecule in VASP, with the learned potential PET-MAD choosing the steps (3 atoms): 110 s on 8 vCPUs (AMD EPYC).", "r²SCAN+rVV10 single point of a molecule in VASP, after a rough start in RPBE (3 atoms): 209 s on 8 vCPUs (AMD EPYC).", "rev-vdW-DF2 single point of a molecule in VASP, after a rough start in RPBE (3 atoms): 127 s on 8 vCPUs (AMD EPYC).", "RPBE single point of a molecule in VASP, after a rough start in RPBE (3 atoms): 75 s on 8 vCPUs (AMD EPYC).", "HSE06-D3(BJ) single point of a molecule in VASP, after a rough start in RPBE (3 atoms): 97 s on 8 vCPUs (AMD EPYC).", "rev-vdW-DF2 single point in VASP, after a rough start in RPBE, 3 runs (81 to 84 atoms): 180 to 929 s each on 16 vCPUs (AMD EPYC).", "RPBE single point in VASP, after a rough start in RPBE, 3 runs (81 to 84 atoms): 147 to 434 s each on 16 vCPUs (AMD EPYC).", "HSE06-D3(BJ) single point in VASP, after a rough start in RPBE, 3 runs (81 to 84 atoms): 670 to 3,399 s each on 32 vCPUs (AMD EPYC, Intel Xeon).", "r²SCAN+rVV10 force constants by finite differences in VASP, 3 runs (81 to 84 atoms): 8,206 to 8,964 s each on 32 vCPUs (AMD EPYC, Intel Xeon).", "r²SCAN+rVV10 force constants by finite differences in VASP (3 atoms): 484 s on 8 vCPUs (AMD EPYC)."]}